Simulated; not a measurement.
{"formula": "Na2LiInSb2", "space_group": "Ibam", "property": "band gap", "method": {"name": "HSE06, without phonons or spin–orbit coupling, but for the values that name the coupling", "program": "dft", "known_error": "In our tests on 27 semiconductors to which it gave under 1 eV, HSE06 missed the measured gap by 0.2 eV on average."}, "notes": ["The change that spin–orbit coupling makes to the gap is from HSE06 made self-consistent with it.", "The gap with the coupling is the one to compare with measurement.", "In our tests on 16 gaps under 4 eV, HSE06 with the coupling was 0.2 eV narrower than measured on average, and it can be 1 eV narrower in an ionic crystal.", "Coordinates of k are in the reciprocal axes of the conventional cell."], "values": {"band_gap_eV": 0.45, "gap_type": "indirect", "valence_top_at": "Γ", "conduction_bottom_at": "zone-boundary point k = (0, 1, 0)", "least_direct_gap_eV": 0.7, "least_direct_gap_at": "zone-boundary point k = (0, 1, 0)", "band_gap_with_spin_orbit_eV": 0.22, "least_direct_gap_with_spin_orbit_eV": 0.51}, "structure": {"cell": {"a": 6.256, "b": 15.087, "c": 6.82}, "sites": [["Na", "8j", 0.2511, 0.3249, 0], ["Li", "4a", 0, 0, 0.25], ["In", "4b", 0.5, 0, 0.25], ["Sb", "8j", 0.2494, 0.1147, 0]], "relaxed_in": "r²SCAN+rVV10", "starting_structure": "a calculated one from the Alexandria database"}, "ground_state": {"method": "r²SCAN+rVV10", "program": "dft", "energy_above_hull_meV_per_atom": 0, "band_gap_eV": 0.19, "band_gap_with_spin_orbit_eV": 0.0, "magnetic_order": "none"}, "run_times": {"this_property": ["HSE06 single point, 3 runs (12 atoms): from 10 s (16 k-points) to 16 s (48 k-points) on 16 vCPUs (Intel Xeon), summing to 39 s.", "HSE06 single point with band energies, 3 runs (12 atoms): from 15 s (16 k-points, bands at 4 k-points) to 23 s (48 k-points, bands at 4 k-points) on 16 vCPUs (Intel Xeon), summing to 56 s.", "HSE06+SOC single point (12 atoms, 32 k-points): 94 s on 16 vCPUs (Intel Xeon).", "HSE06+SOC single point with band energies (12 atoms, 32 k-points, bands at 5 k-points): 88 s on 32 vCPUs (Intel Xeon).", "Together these used 97 vCPU-minutes."]}}